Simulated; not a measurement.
{"formula": "V2O2BrCl", "space_group": "Pmm2", "property": "one free layer's structure and bands, and the energy to peel it off the crystal", "method": {"name": "r²SCAN+U+rVV10 (U = 1 eV on V), with HSE06 for the gap that is marked so", "program": "dft", "known_error": "Layers with moments or a Hubbard U are all but untested against measurement, and in our tests of r²SCAN+rVV10 on others its exfoliation energies lay within the wide scatter of measurements for three crystals and 35% under the one measurement for a fourth, the gaps of 11 monolayers were on average a fifth narrower than tunnelling spectra give on a substrate (which itself narrows them), and the ionisation energies of three dichalcogenides were within 0.15 eV of the usual values on a substrate, so that with the narrow gaps their affinities came out 0.4 to 0.6 eV too large, while wide-gap BN's ionisation energy was 1.5 eV too small. Those tests were all without HSE06."}, "notes": ["A layer's two faces differ, and the crystal's layers all point one way, so the free layer's energy includes that of the field across it, which the crystal lacks.", "The gap is called direct or indirect in the zone of the layer's magnetic cell.", "Here k is in the reciprocal vectors of the layer's cell.", "The layer is polar, so its ionisation energies and affinities are for its lower face and then its upper one, by the heights in its structure.", "The layer's gap and levels depend on the Hubbard U, and on the program: in our tests on three such layers, two programs' gaps differed by 0.03 to 0.5 eV.", "The layer's values leave out spin–orbit coupling.", "The free layer keeps the order of spins that it has within the crystal, and no other was tried.", "The crystal's spins or orbitals distort it. The bulk structure given here averages that out, but the layer keeps it, and its strain and contacts are counted from the distorted crystal.", "The shortest contact between the crystal's layers is Br–Cl.", "The layer was relaxed with about 14 Å of vacuum between its images, keeping its symmetry, and wasn't tested for distortions or unstable vibrations. Its cell is converged to about 0.3% by its stress, with any steps made between relaxations in fixed cells.", "The space group and the ground state are the bulk crystal's, as are the sizes of the errors in the later notes, though their warnings about the method hold for the layer too.", "The remaining notes are on the crystal's structure and ground state.", "In our tests on oxides, the gap in r²SCAN with a U missed measured ones by 0.5 eV on average, and was about as often too wide as too narrow.", "r²SCAN+U+rVV10 can choose the wrong magnetic order, or give one to a crystal that really has none."], "caution": "Some of these results are doubtful; see the notes after them.", "values": {"exfoliation_energy_meV_per_Å2": 15.3, "exfoliation_energy_meV_per_atom": 32, "layer_band_gap_eV": 1.45, "layer_gap_is_direct": false, "layer_least_direct_gap_eV": 1.57, "layer_valence_top_at": "k = (0.5, −0.5)", "layer_conduction_bottom_at": "a point near k = (0.23, −0.15)", "layer_band_gap_hse06_eV": 2.8, "layer_ionisation_energy_eV": [6.55, 6.26], "layer_electron_affinity_eV": [5.09, 4.8], "layer_step_in_vacuum_level_eV": 0.29, "layer_magnetic_order": "antiferromagnetic", "layer_thickness_between_outermost_nuclei_Å": 5.38, "layer_strain_when_freed_percent": 0.0, "layer_spacing_in_the_crystal_Å": 8.17, "shortest_contact_between_layers_Å": 3.76}, "structure": {"free_layer": {"layer_group_in_its_standard_setting": "p112", "cell": {"a": 5.024, "b": 5.061, "gamma": 96.27}, "columns": ["element", "x", "y", "height_Å", "moment_within_its_sphere_μB"], "atoms": [["V", 0.0, 0.0, -1.002, 1.52], ["V", 0.5, 0.5, -1.002, -1.52], ["V", 0.0, 0.5, 0.824, 1.51], ["V", 0.5, 0.0, 0.824, -1.51], ["O", 0.25, 0.75, -0.434, 0.0], ["O", 0.75, 0.25, -0.434, 0.0], ["O", 0.25, 0.25, 0.262, 0.0], ["O", 0.75, 0.75, 0.262, 0.0], ["Br", 0.25, 0.75, 2.69, 0.0], ["Br", 0.75, 0.25, 2.69, 0.0], ["Cl", 0.25, 0.25, -2.69, 0.0], ["Cl", 0.75, 0.75, -2.69, 0.0]], "relaxed_in": "r²SCAN+U+rVV10 (U = 1 eV on V)"}, "bulk_crystal": {"cell": {"a": 3.365, "b": 3.756, "c": 8.169}, "sites": [["V", "1a", 0, 0, 0], ["V", "1d", 0.5, 0.5, 0.2232], ["O", "1b", 0, 0.5, 0.0685], ["O", "1c", 0.5, 0, 0.1542], ["Br", "1b", 0, 0.5, 0.4509], ["Cl", "1c", 0.5, 0, 0.793]], "relaxed_in": "r²SCAN+U+rVV10 (U = 1 eV on V)", "starting_structure": "a calculated one from the Open Quantum Materials Database"}}, "ground_state": {"method": "r²SCAN+U+rVV10", "program": "dft", "energy_above_hull_meV_per_atom": 2, "magnetic_order": "antiferromagnetic"}, "notes_on_the_results": {"notes": ["Where the edges lie is less sure than the gap, since other valleys may come close.", "In HSE06, by the DFT code, at the same positions and without spin–orbit coupling or a dipole correction, the layer's gap is 2.80 eV. The crystal's gap in HSE06 is 2.78 eV.", "The cell given is the layer's magnetic one, with 2 times the area of its chemical cell.", "Its electrons with a Hubbard U keep the orbitals that they fill in the crystal.", "The remaining notes are on the crystal's structure and ground state.", "In its magnetic order, a distortion strains the crystal by up to 0.4%, which is averaged out in the structure that is given."]}, "run_times": {"this_property": ["r²SCAN+U+rVV10 single point, 3 runs (12 atoms, 100 k-points, spin-polarised): 9 to 12 s each on 16 vCPUs (AMD EPYC), summing to 33 s.", "r²SCAN+U+rVV10 single point, 2 runs (12 atoms, 25 k-points, spin-polarised, cell with vacuum): 56 to 68 s each on 4 vCPUs (Intel Xeon).", "r²SCAN+U+rVV10 relaxation in a fixed cell, 4 runs (12 atoms, 25 k-points, spin-polarised, cell with vacuum): from 12 s (5 steps) to 28 s (4 steps) on 16 vCPUs, summing to 81 s.", "r²SCAN+U+rVV10 single point with band energies, 3 runs (12 atoms, 25 k-points, spin-polarised, cell with vacuum): from 18 s (bands at 61 k-points) to 22 s (bands at 10 k-points) on 16 vCPUs, summing to 59 s.", "HSE06 single point with band energies, 2 runs (12 atoms, spin-polarised): 17 s (32 k-points, bands at 1 k-point) and 45 s (16 k-points, bands at 2 k-points, cell with vacuum) on 16 vCPUs.", "Together these used 71 vCPU-minutes."]}}